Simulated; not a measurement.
{"formula": "LiScGeO4", "space_group": "Pnma", "property": "spin–orbit splittings at the band edges", "method": {"name": "r²SCAN with spin–orbit coupling", "program": "dft", "known_error": "In our tests on 11 semiconductors with no atom heavier than tellurium, r²SCAN's split-off energies were typically 5% under the measured ones (in Carrier and Wei, arXiv:cond-mat/0403409), while its gaps are usually too narrow, and its spin splittings have had only one test against measurement (Sakano et al., arXiv:1205.3005)."}, "notes": ["The bands, and so the gap, were made self-consistent with spin–orbit coupling, with no atom moved.", "The crystal has an inversion, which with time reversal keeps every level twofold, so no band's spins are split.", "Coordinates of k are in the reciprocal axes of the conventional cell.", "The remaining notes are on the crystal's structure and ground state.", "The gap in r²SCAN is typically 20 to 30% too narrow, by our tests."], "structure": {"cell": {"a": 10.653, "b": 5.992, "c": 4.963}, "sites": [["Li", "4a", 0, 0, 0], ["Sc", "4c", 0.2285, 0.25, 0.4966], ["Ge", "4c", 0.4105, 0.25, 0.052], ["O", "4c", 0.0585, 0.25, 0.2982], ["O", "4c", 0.4037, 0.25, 0.7047], ["O", "8d", 0.1723, 0.5296, 0.7155]], "relaxed_in": "r²SCAN", "starting_structure": "a calculated one from the Materials Project"}, "values": {"r²SCAN_gap_without_the_coupling_eV": 4.79, "r²SCAN_gap_with_the_coupling_eV": 4.79, "valence_top_at": "near k = (0.33, 0, 0)", "conduction_bottom_at": "Γ", "valence_spin_splitting_meV": 0, "valence_spin_splitting_coefficient_α_eV_Å": 0, "conduction_spin_splitting_meV": 0, "conduction_spin_splitting_coefficient_α_eV_Å": 0}, "ground_state": {"method": "r²SCAN", "program": "dft", "energy_above_hull_meV_per_atom": 5, "magnetic_order": "none"}, "notes_on_the_results": {"notes": ["Without the coupling, neither edge is a threefold level that lies clear of the other bands, so no split-off energy is given."]}, "run_times": {"this_property": ["r²SCAN+SOC single point with band energies (28 atoms, 36 k-points, with a search for the band edges over many further k-points): 18 s on 16 vCPUs (AMD EPYC)."]}}